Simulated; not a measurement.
{"formula": "RbLiZn2O3", "space_group": "P4_2/mnm", "property": "infrared spectrum", "method": {"name": "r²SCAN, from the harmonic vibrations at Γ and the Born charges", "program": "dft", "known_error": "In our tests of r²SCAN on 200 measured infrared and Raman lines of 41 crystals, half of the frequencies were within 1.6% and nine in ten within 7%, soft ones worst, but no intensity was compared with a measurement."}, "notes": ["By symmetry, the optical modes are 7A1g + 7B1g + 7B2g + 7Eg, seen in Raman spectra alone; 4A2u + 13Eu, seen in infrared spectra alone; and 2A1u + 7A2g + 5B1u + 2B2u, seen in neither.", "Only a few kinds of bond are examined in naming a mode's motion, so it may also stretch others.", "The lines are at their harmonic, transverse frequencies. Stability away from Γ wasn't calculated. Intensities are areas, averaged over directions and for a mole of the formula as it's written. A relative one has the largest as 100, and is null where symmetry forbids the line. Brackets give the direction of the field that is absorbed. Only the main shares of the kinetic energy are given.", "The remaining notes are on the crystal's structure and ground state.", "The gap in r²SCAN is typically 20 to 30% too narrow, by our tests."], "caution": "Some of these results are doubtful; see the notes after them.", "values": {"infrared_active_lines": 17, "strongest_line_cm-1": 405, "its_intensity_km_per_mol": 692, "total_intensity_km_per_mol": 3136, "highest_polar_longitudinal_frequency_cm-1": 635, "lines": [{"frequency_cm-1": 50, "symmetry": "Eg", "relative_intensity": null, "raman_active": true, "kinetic_energy": "Rb 93%"}, {"frequency_cm-1": 61, "symmetry": "B1u", "relative_intensity": null, "raman_active": false, "kinetic_energy": "Rb 100%"}, {"frequency_cm-1": 62, "symmetry": "B1g", "relative_intensity": null, "raman_active": true, "kinetic_energy": "Zn 67%, Rb 25%"}, {"frequency_cm-1": 69, "symmetry": "B1g", "relative_intensity": null, "raman_active": true, "kinetic_energy": "Rb 51%, Zn 30%, O 16%"}, {"frequency_cm-1": 75, "symmetry": "A2u (∥ c)", "relative_intensity": 3, "raman_active": false, "kinetic_energy": "Rb 68%, Zn 24%"}, {"frequency_cm-1": 80, "symmetry": "Eu (⊥ c)", "relative_intensity": 0, "raman_active": false, "kinetic_energy": "Rb 79%, Zn 17%"}, {"frequency_cm-1": 86, "symmetry": "Eg", "relative_intensity": null, "raman_active": true, "kinetic_energy": "Zn 70%, O 20%"}, {"frequency_cm-1": 92, "symmetry": "A2g", "relative_intensity": null, "raman_active": false, "kinetic_energy": "Rb 95%"}, {"frequency_cm-1": 95, "symmetry": "Eu (⊥ c)", "relative_intensity": 2, "raman_active": false, "kinetic_energy": "Zn 47%, Rb 46%"}, {"frequency_cm-1": 97, "symmetry": "A1g", "relative_intensity": null, "raman_active": true, "kinetic_energy": "Zn 65%, O 18%, Rb 15%"}, {"frequency_cm-1": 109, "symmetry": "A1u", "relative_intensity": null, "raman_active": false, "kinetic_energy": "Zn 84%, O 16%"}, {"frequency_cm-1": 110, "symmetry": "B1u", "relative_intensity": null, "raman_active": false, "kinetic_energy": "Zn 77%, O 20%"}, {"frequency_cm-1": 126, "symmetry": "A2g", "relative_intensity": null, "raman_active": false, "kinetic_energy": "Zn 85%"}, {"frequency_cm-1": 127, "symmetry": "B2g", "relative_intensity": null, "raman_active": true, "kinetic_energy": "Rb 54%, Zn 36%"}, {"frequency_cm-1": 130, "symmetry": "Eg", "relative_intensity": null, "raman_active": true, "kinetic_energy": "Zn 87%"}, {"frequency_cm-1": 134, "symmetry": "Eu (⊥ c)", "relative_intensity": 7, "raman_active": false, "kinetic_energy": "Zn 44%, Rb 38%, O 18%"}, {"frequency_cm-1": 135, "symmetry": "A1g", "relative_intensity": null, "raman_active": true, "kinetic_energy": "Rb 83%"}, {"frequency_cm-1": 144, "symmetry": "B2g", "relative_intensity": null, "raman_active": true, "kinetic_energy": "Zn 62%, Rb 29%"}, {"frequency_cm-1": 147, "symmetry": "B2u", "relative_intensity": null, "raman_active": false, "kinetic_energy": "Zn 90%"}, {"frequency_cm-1": 147, "symmetry": "B1g", "relative_intensity": null, "raman_active": true, "kinetic_energy": "Zn 41%, O 35%, Rb 24%"}, {"frequency_cm-1": 162, "symmetry": "B2g", "relative_intensity": null, "raman_active": true, "kinetic_energy": "Zn 45%, O 36%, Rb 15%"}, {"frequency_cm-1": 166, "symmetry": "A2g", "relative_intensity": null, "raman_active": false, "kinetic_energy": "Zn 84%"}, {"frequency_cm-1": 181, "symmetry": "Eu (⊥ c)", "relative_intensity": 3, "raman_active": false, "kinetic_energy": "Zn 82%"}, {"frequency_cm-1": 192, "symmetry": "Eu (⊥ c)", "relative_intensity": 17, "raman_active": false, "kinetic_energy": "Zn 79%, O 19%"}, {"frequency_cm-1": 206, "symmetry": "A1g", "relative_intensity": null, "raman_active": true, "kinetic_energy": "Zn 89%"}, {"frequency_cm-1": 251, "symmetry": "Eu (⊥ c)", "relative_intensity": 24, "raman_active": false, "kinetic_energy": "O 63%, Li 24%"}, {"frequency_cm-1": 258, "symmetry": "A1g", "relative_intensity": null, "raman_active": true, "kinetic_energy": "O 57%, Li 28%, Zn 16%"}, {"frequency_cm-1": 271, "symmetry": "B1u", "relative_intensity": null, "raman_active": false, "kinetic_energy": "O 75%"}, {"frequency_cm-1": 272, "symmetry": "Eg", "relative_intensity": null, "raman_active": true, "kinetic_energy": "O 75%"}, {"frequency_cm-1": 273, "symmetry": "A2u (∥ c)", "relative_intensity": 24, "raman_active": false, "kinetic_energy": "O 75%"}, {"frequency_cm-1": 274, "symmetry": "B2g", "relative_intensity": null, "raman_active": true, "kinetic_energy": "O 49%, Li 25%, Zn 24%"}, {"frequency_cm-1": 295, "symmetry": "Eu (⊥ c)", "relative_intensity": 20, "raman_active": false, "kinetic_energy": "O 77%, Zn 22%"}, {"frequency_cm-1": 299, "symmetry": "B1g", "relative_intensity": null, "raman_active": true, "kinetic_energy": "O 62%, Zn 37%"}, {"frequency_cm-1": 310, "symmetry": "Eu (⊥ c)", "relative_intensity": 54, "raman_active": false, "kinetic_energy": "O 74%, Zn 24%", "motion": "stretches Zn–O"}, {"frequency_cm-1": 317, "symmetry": "A2g", "relative_intensity": null, "raman_active": false, "kinetic_energy": "O 89%"}, {"frequency_cm-1": 329, "symmetry": "B2g", "relative_intensity": null, "raman_active": true, "kinetic_energy": "O 59%, Li 21%, Zn 20%"}, {"frequency_cm-1": 351, "symmetry": "A1g", "relative_intensity": null, "raman_active": true, "kinetic_energy": "O 86%"}, {"frequency_cm-1": 371, "symmetry": "B1g", "relative_intensity": null, "raman_active": true, "kinetic_energy": "O 76%, Zn 21%", "motion": "stretches Zn–O"}, {"frequency_cm-1": 398, "symmetry": "Eu (⊥ c)", "relative_intensity": 47, "raman_active": false, "kinetic_energy": "O 77%, Li 17%", "motion": "stretches Zn–O"}, {"frequency_cm-1": 400, "symmetry": "A1u", "relative_intensity": null, "raman_active": false, "kinetic_energy": "O 84%, Zn 16%", "motion": "stretches Zn–O"}, {"frequency_cm-1": 405, "symmetry": "A2u (∥ c)", "relative_intensity": 100, "raman_active": false, "kinetic_energy": "O 86%", "motion": "stretches Zn–O"}, {"frequency_cm-1": 412, "symmetry": "A2g", "relative_intensity": null, "raman_active": false, "kinetic_energy": "O 58%, Li 35%", "motion": "stretches Zn–O"}, {"frequency_cm-1": 426, "symmetry": "Eg", "relative_intensity": null, "raman_active": true, "kinetic_energy": "O 87%", "motion": "stretches Zn–O"}, {"frequency_cm-1": 430, "symmetry": "Eg", "relative_intensity": null, "raman_active": true, "kinetic_energy": "O 89%", "motion": "stretches Zn–O"}, {"frequency_cm-1": 450, "symmetry": "B2u", "relative_intensity": null, "raman_active": false, "kinetic_energy": "O 90%", "motion": "stretches Zn–O"}, {"frequency_cm-1": 452, "symmetry": "Eu (⊥ c)", "relative_intensity": 18, "raman_active": false, "kinetic_energy": "Li 59%, O 37%"}, {"frequency_cm-1": 454, "symmetry": "B1u", "relative_intensity": null, "raman_active": false, "kinetic_energy": "O 91%", "motion": "stretches Zn–O"}, {"frequency_cm-1": 454, "symmetry": "A1g", "relative_intensity": null, "raman_active": true, "kinetic_energy": "Li 53%, O 42%"}, {"frequency_cm-1": 494, "symmetry": "B2g", "relative_intensity": null, "raman_active": true, "kinetic_energy": "O 50%, Li 42%"}, {"frequency_cm-1": 508, "symmetry": "A2g", "relative_intensity": null, "raman_active": false, "kinetic_energy": "O 90%", "motion": "stretches Zn–O"}, {"frequency_cm-1": 526, "symmetry": "Eu (⊥ c)", "relative_intensity": 93, "raman_active": false, "kinetic_energy": "Li 64%, O 35%", "motion": "stretches Li–O"}, {"frequency_cm-1": 531, "symmetry": "B1g", "relative_intensity": null, "raman_active": true, "kinetic_energy": "Li 93%", "motion": "stretches Li–O"}, {"frequency_cm-1": 531, "symmetry": "A1g", "relative_intensity": null, "raman_active": true, "kinetic_energy": "O 85%", "motion": "stretches Zn–O"}, {"frequency_cm-1": 572, "symmetry": "A2u (∥ c)", "relative_intensity": 32, "raman_active": false, "kinetic_energy": "Li 85%", "motion": "stretches Li–O"}, {"frequency_cm-1": 572, "symmetry": "Eg", "relative_intensity": null, "raman_active": true, "kinetic_energy": "Li 85%", "motion": "stretches Li–O"}, {"frequency_cm-1": 572, "symmetry": "B1u", "relative_intensity": null, "raman_active": false, "kinetic_energy": "Li 85%", "motion": "stretches Li–O"}, {"frequency_cm-1": 574, "symmetry": "B1g", "relative_intensity": null, "raman_active": true, "kinetic_energy": "O 98%", "motion": "stretches Zn–O"}, {"frequency_cm-1": 575, "symmetry": "Eu (⊥ c)", "relative_intensity": 7, "raman_active": false, "kinetic_energy": "O 91%", "motion": "stretches Zn–O"}, {"frequency_cm-1": 599, "symmetry": "Eu (⊥ c)", "relative_intensity": 0, "raman_active": false, "kinetic_energy": "O 69%, Li 24%", "motion": "stretches Zn–O and Li–O"}, {"frequency_cm-1": 606, "symmetry": "B2g", "relative_intensity": null, "raman_active": true, "kinetic_energy": "O 87%", "motion": "stretches Zn–O"}, {"frequency_cm-1": 610, "symmetry": "A2g", "relative_intensity": null, "raman_active": false, "kinetic_energy": "Li 62%, O 37%", "motion": "stretches Li–O"}]}, "structure": {"cell": {"a": 10.308, "c": 3.419}, "sites": [["Rb", "4f", 0.1095, 0.1095, 0], ["Li", "4g", 0.2015, 0.7985, 0], ["Zn", "8i", 0.1718, 0.4271, 0], ["O", "4f", 0.3583, 0.3583, 0], ["O", "8i", 0.1545, 0.6143, 0]], "relaxed_in": "r²SCAN", "starting_structure": "a measured one from the Crystallography Open Database"}, "ground_state": {"method": "r²SCAN", "program": "dft", "energy_above_hull_meV_per_atom": 0, "magnetic_order": "none"}, "notes_on_the_results": {"notes": ["The second strongest line, at 526 cm⁻¹, is 93% as strong as the strongest, so a small error could make them change places.", "The Born charges, as means over directions and each element's atoms, are 1.27 for Rb, 0.90 for Li, 1.98 for Zn and −2.05 for O. A line's dipole needn't follow from the mean Born charges, since their principal values run from −2.64 to −1.60 for O."]}, "run_times": {"this_property": ["r²SCAN DFPT Γ-point phonons, permittivity and Born charges with their ground state (28 atoms, 40 k-points, further k-points of its own for the field's response): 71 s on 16 vCPUs (AMD EPYC)."]}}